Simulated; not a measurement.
{"formula": "Cs2Hg2UCl6", "space_group": "C2/m", "property": "refractive index and optical absorption", "method": {"name": "r²SCAN+rVV10 by independent particles, moved to HSE06's gap, without excitons, local fields, phonons or spin–orbit coupling", "program": "dft", "known_error": "We have no test on magnets, and in our tests on 54 other crystals with direct gaps over 1.2 eV, it missed the refractive index measured below the gap by 3% on average."}, "notes": ["Spin–orbit coupling, which is left out, splits a partly filled f shell, and may change the gap and this spectrum markedly.", "The onsets share the error of HSE06's gap. We have no test on such magnets, and in our tests on four magnetic dioxides of actinides HSE06 missed the measured gap by 0.3 eV on average.", "Coordinates of k are in the reciprocal axes of the conventional cell.", "The remaining notes are on the crystal's structure and ground state.", "A partly filled 5f shell has several states in r²SCAN, and a calculation can end in one that is up to 0.1 eV per atom above the lowest, with another gap and another ranking of the magnetic orders.", "The ground state's moments on uranium are the spins alone, without the orbital moments that spin–orbit coupling brings. The real moments on uranium, and their order, may be quite different, or they may vanish.", "r²SCAN puts the filled 5f levels of uranium too high and the empty ones too low, so the real gap may be much wider than r²SCAN's, as it was by 1.5 to 2 eV in our tests of three dioxides.", "With spin–orbit coupling a gap in r²SCAN+rVV10 is usually too narrow, so it needn't be nearer the real one than the gap without.", "r²SCAN+rVV10 can choose the wrong magnetic order, or give one to a crystal that really has none."], "caution": "Some of these results are doubtful; see the notes after them.", "structure": {"cell": {"a": 8.57, "b": 15.717, "c": 6.543, "beta": 121.52}, "sites": [["Cs", "4g", 0, 0.3328, 0], ["Hg", "4h", 0, 0.1975, 0.5], ["U", "2a", 0, 0, 0], ["Cl", "4i", 0.19, 0, 0.7845], ["Cl", "8j", 0.2329, 0.1199, 0.2655]], "relaxed_in": "r²SCAN+rVV10", "starting_structure": "a calculated one from the Alexandria database"}, "values": {"refractive_index_at_long_wavelengths": 1.8, "electronic_permittivity": 3.23, "refractive_index_at_589_nm": 1.83, "refractive_index_at_589_nm_by_polarisation": {"at 10° from c": 1.81, "nearly perpendicular to the bc plane": 1.84, "along b": 1.85}, "birefringence_at_long_wavelengths": 0.039, "birefringence_at_589_nm": 0.046, "abbe_number": 29, "onset_of_direct_absorption_at_1_per_μm_eV": 3.92, "onset_above_band_gap_eV": 0.96, "onset_of_direct_absorption_at_10_per_μm_eV": 4.08, "direct_absorption_at_589_nm_per_μm": 0, "efficiency_of_an_ideal_solar_cell_0.5_μm_thick_by_direct_absorption_percent": 0.6}, "ground_state": {"method": "r²SCAN+rVV10", "program": "dft", "energy_above_hull_meV_per_atom": 137, "magnetic_order": "ferromagnetic", "kind_of_order_is_decided_in_this_method": false}, "notes_on_the_results": {"notes": ["Every transition is moved up by 1.84 eV, which makes the least direct gap 3.01 eV, as in HSE06. The band gap in HSE06 is 2.96 eV, and without phonons nothing is absorbed between the two.", "The transition across r²SCAN+rVV10's least direct gap, at the zone-boundary point k = (0, 1, 0.5), is forbidden or nearly so: its Kane energy 2|p|²/m is under 0.01 eV. The first transition at that point whose mean Kane energy is 1 eV or more lies 3.02 eV higher.", "Direct absorption that is under 1 per μm, but can still matter in a thick piece, begins at the least direct gap of 3.01 eV.", "Some polarisation reaches 1 per μm at 3.05 eV, but from 3.11 to 3.90 eV none does, and only at 4.24 eV do they all. The first polarisation lies along b and the last at 8° from c, 90° apart. In between, the strongest absorption falls back to 0.00 per μm, at 3.52 eV.", "Up to 10 eV, the mean ε₂, smoothed by 0.1 eV, has peaks of 0.64 at 4.1 eV, 1.1 at 5.5 eV and 4.5 at 8.4 eV.", "Sunlight (AM1.5G) offers 2.1 mA/cm² above the band gap of 2.96 eV, of which a film 500 nm thick on a mirror, with no reflection at its front, absorbs 0.3 by direct transitions. With only the radiative loss of a perfect absorber with that gap, a film's efficiency would be 0.6%. That is as uncertain as the absorption near the edge.", "The shift exceeds the gap that it corrects, so the strength of the absorption near the edge is uncertain. Where that absorption is strong, the index is uncertain too, even at long wavelengths. In a magnet one shift for all transitions is crude, and those within an ion's own shell, which colour many such crystals, are missing. With uranium, spin–orbit coupling could lower the edge by anything from almost nothing to about 1.2 eV, and no value from this spectrum is corrected for that. If p, d or f levels of Hg and uranium form a band edge, spin–orbit coupling mixes them, which can brighten a weak or forbidden transition, though not one that parity forbids, and can shrink the spread between polarisations. r²SCAN+rVV10 misplaces the f levels of uranium, so the transitions from or to them are unreliable.", "A weaker band lies below the main absorption, and the onset at 1 per μm may be either's.", "The remaining notes are on the crystal's structure and ground state.", "The crystal's relaxation moved far from the starting structure.", "The crystal's strongest bonds, judged by their lengths, formed layers before its relaxation, and now form a three-dimensional network.", "The magnetic order is undecided, since the lowest states are too close to rank with confidence."]}, "run_times": {"this_property": ["HSE06 single point with band energies, 2 runs (11 atoms, 24 k-points, bands at 2 k-points, spin-polarised): 8.2 to 24 min each on 16 vCPUs (Intel Xeon).", "PBEsol+U single point, 2 runs (11 atoms, 9 k-points, spin-polarised): 12 to 98 s each on 4 vCPUs (Intel Xeon).", "PBEsol+U search for the lowest filling of the orbitals (11 atoms, 9 k-points, spin-polarised, light settings): 2.4 min on 4 vCPUs (Intel Xeon).", "r²SCAN+rVV10 single point with independent-particle optics, 2 runs (11 atoms, 120 k-points, spin-polarised): 5.7 min (1 k-point for the optics, 31 empty bands) and 18 min (77 empty bands, k·p interpolation between the k-points) on 16 vCPUs (Intel Xeon).", "Together these used 15 vCPU-hours."]}}